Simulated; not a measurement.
{"formula": "C15H11BrO2S", "space_group": "P-1", "property": "spin–orbit splittings at the band edges", "method": {"name": "r²SCAN with spin–orbit coupling", "program": "dft", "known_error": "In our tests on 11 semiconductors with no atom heavier than tellurium, r²SCAN's split-off energies were typically 5% under the measured ones (in Carrier and Wei, arXiv:cond-mat/0403409), while its gaps are usually too narrow, and its spin splittings have had only one test against measurement (Sakano et al., arXiv:1205.3005)."}, "notes": ["The bands, and so the gap, were made self-consistent with spin–orbit coupling, with no atom moved.", "The crystal has an inversion, which with time reversal keeps every level twofold, so no band's spins are split.", "Coordinates of k are in the reciprocal axes of the conventional cell.", "The remaining notes are on the crystal's structure and ground state.", "In a crystal of molecules, the gap in r²SCAN+rVV10 was typically 35 to 45% narrower than by G₀W₀ in our tests."], "caution": "The crystal's structure or ground state is in some doubt; see the notes after the results.", "structure": {"cell": {"a": 8.219, "b": 7.664, "c": 10.738, "alpha": 92.21, "beta": 94.53, "gamma": 110.71}, "sites": [["C", "2i", -0.0009, 0.2472, 0.4661], ["C", "2i", 0.0146, 0.2221, 0.2379], ["C", "2i", 0.0557, 0.8635, 0.8801], ["C", "2i", 0.0704, 0.7397, 0.423], ["C", "2i", 0.0745, 0.8418, 0.6569], ["C", "2i", 0.0732, 0.3644, 0.6677], ["C", "2i", 0.0918, 0.4201, 0.7949], ["C", "2i", 0.2154, 0.0121, 0.8953], ["C", "2i", 0.2336, 0.9931, 0.673], ["C", "2i", 0.2218, 0.4099, 0.6023], ["C", "2i", 0.2599, 0.519, 0.8488], ["C", "2i", 0.304, 0.0765, 0.7916], ["C", "2i", 0.309, 1.0047, 0.3086], ["C", "2i", 0.3892, 0.5105, 0.6554], ["C", "2i", 0.4067, 0.5658, 0.782], ["H", "2i", -0.0194, 0.3894, 0.849], ["H", "2i", 0.0132, 0.1885, 0.0392], ["H", "2i", 0.1358, 0.342, 0.2496], ["H", "2i", 0.212, 0.9575, 0.2273], ["H", "2i", 0.2711, 0.0784, 0.9877], ["H", "2i", 0.3007, 0.0494, 0.5924], ["H", "2i", 0.2853, 0.1117, 0.3665], ["H", "2i", 0.4265, 0.194, 0.8016], ["H", "2i", 0.4413, 0.0572, 0.2805], ["H", "2i", 0.4649, 0.3591, 0.1701], ["H", "2i", 0.4973, 0.4602, 0.3961], ["O", "2i", 0.1772, 0.337, 0.481], ["O", "2i", 0.3119, 0.6624, 0.3099], ["S", "2i", 0.2942, 0.8077, 0.3995], ["Br", "2i", 0.2933, 0.5907, 0.0231]], "relaxed_in": "r²SCAN+rVV10", "starting_structure": "a measured one from the Crystallography Open Database"}, "values": {"r²SCAN_gap_without_the_coupling_eV": 2.9, "r²SCAN_gap_with_the_coupling_eV": 2.9, "valence_top_at": "near k = (−0.25, 0.42, 0.17)", "conduction_bottom_at": "zone-boundary point k = (0, 0.5, 0)", "valence_spin_splitting_meV": 0, "valence_spin_splitting_coefficient_α_eV_Å": 0, "conduction_spin_splitting_meV": 0, "conduction_spin_splitting_coefficient_α_eV_Å": 0}, "ground_state": {"method": "r²SCAN+rVV10", "program": "dft", "energy_above_hull_meV_per_atom": 243, "magnetic_order": "none"}, "notes_on_the_results": {"notes": ["Without the coupling, neither edge is a threefold level that lies clear of the other bands, so no split-off energy is given.", "The remaining notes are on the crystal's structure and ground state.", "Its cell's b ends 6% shorter than in the measured structure from which it began. The calculation leaves out thermal and zero-point expansion."]}, "run_times": {"this_property": ["r²SCAN single point, 2 runs (60 atoms): 5 s (18 k-points) and 31 s (64 k-points) on 16 vCPUs.", "r²SCAN single point with band energies, 3 runs (60 atoms, 18 k-points): from 16 s (bands at 22 k-points) to 31 s (bands at 65 k-points) on 16 vCPUs (Intel Xeon), summing to 68 s.", "r²SCAN+SOC single point with band energies (60 atoms, 18 k-points, with a search for the band edges over many further k-points): 44 s on 16 vCPUs (Intel Xeon).", "Together these used 39 vCPU-minutes."]}}